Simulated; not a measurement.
{"formula": "LuCuO3", "space_group": "Pnma", "property": "Bader charges", "method": {"name": "r²SCAN, with Bader's analysis of the density", "program": "our DFT code", "known_error": "In our tests on over 100 crystals, our DFT code's and VASP's mean charges of an element differed by 0.01 e in the median, and by about 0.3 e at most, in perchlorates, where our DFT code's match a calculation with all the electrons."}, "notes": ["Sites are numbered by element in the order of the structure's list, and are given only where an element's atoms differ by 0.05 e or more.", "A Bader charge is not an oxidation state: in a salt it's usually smaller, and in an alloy it also counts how the atoms share the space.", "Our own script averages the atoms' charges, and gives any maximum of the density on a bond between two like atoms of a non-metal or metalloid to those atoms."], "caution": "The crystal's structure or ground state is in some doubt; see the notes after the results.", "structure": {"cell": {"a": 6.124, "b": 6.878, "c": 5.133}, "sites": [["Lu", "4c", 0.1036, 0.25, 0.4763], ["Cu", "4a", 0, 0, 0], ["O", "4c", 0.4499, 0.25, 0.6274], ["O", "8d", 0.1544, 0.5522, 0.7026]], "relaxed_in": "r²SCAN", "starting_structure": "a calculated one from the Open Quantum Materials Database"}, "values": {"mean_charges_e": {"Lu": 2.23, "Cu": 1.3, "O": -1.18}, "charges_of_unlike_sites_e": {"O1": -1.11, "O2": -1.21}, "mean_basin_volumes_Å3": {"Lu": 11.3, "Cu": 8.0, "O": 11.6}}, "ground_state": {"method": "r²SCAN", "program": "our DFT code", "energy_above_hull_meV_per_atom": 47, "magnetic_order": "none"}, "notes_on_the_results": {"notes": ["The remaining notes are on the crystal's structure and ground state.", "Learned potentials relaxed some other structures of this formula and put them higher, and DFT didn't calculate them, so one may still be lower.", "In r²SCAN, a gap as narrow as this crystal's is often half the real one, or less."]}, "run_times": {"this_property": ["Our DFT code, r²SCAN single point with Bader charges (20 atoms, 180 k-points): 41 s on 4 vCPUs (AMD EPYC)."]}}